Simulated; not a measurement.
{"series": "recombinative desorption, as the face changes (reaction: SiH₃* + H* → SiH₄(g); crystal: GaN; cover of the other sites: H)", "what_changes": "the face", "about": "These values are gathered from the members' own records, and the series may have further members that aren't given here. A pair of members is compared in the methods that have both. The methods disagree on it if two put it in opposite orders, each by more than any stated margin, and it's otherwise too close to tell if one is within that margin. Signs are counted likewise. A percentage is null where the mean size is within the margin. Agreement between methods doesn't show that they're right.", "quantities": [{"quantity": "the reaction energy, in eV", "methods_and_checks": ["Plane-wave PAW DFT on slabs in the DFT code, with no zero-point terms. A learned potential proposed the structures, r²SCAN+rVV10 converged them, and any other method is a single point on those. This sort of step missed our check against measurements. Against 6 measured barriers to the desorption of H₂ from Si, Ge and diamond, and of HCl and HBr from Ge, with zero-point terms added and the lowest of our mechanisms for each, r²SCAN+rVV10 was off by 0.33 eV on average (15% of their mean size), and too high in 4. On the same structures the error was 0.34 eV (15%) in HSE06-D3(BJ), 0.43 eV (19%) in rev-vdW-DF2, 0.49 eV (21%) in RPBE. Of 8 differences over 0.3 eV between those cases, r²SCAN+rVV10 had the right sign in 8, and was off by 0.63 eV (39%) on average. Most of the references rest on desorption peaks with an assumed prefactor, and are uncertain by about 15%. The largest misses, on diamond, are each for one mechanism. RPBE has no dispersion term, so can put a state that dispersion binds, as it does a large adsorbed molecule, far too high. The methods' agreement is therefore also counted without it."], "members": [{"member": "(000-1), at two neighbouring top atoms (N–SiH₃ and N–H), with one top atom in four uncovered", "r²SCAN+rVV10": 5.23, "HSE06-D3(BJ)": 5.66, "rev-vdW-DF2": 5.19, "RPBE": 4.46}, {"member": "(0001), at two neighbouring top atoms (Ga–SiH₃ and Ga–H), with one top atom in four uncovered", "note": "Its own record lists a doubt.", "r²SCAN+rVV10": 2.57, "HSE06-D3(BJ)": 2.85, "rev-vdW-DF2": 2.4, "RPBE": 1.81}, {"member": "(0001)-2×2 with N adatoms, at an adatom and the nearest rest atom (N–SiH₃ and Ga–H)", "r²SCAN+rVV10": 3.55, "HSE06-D3(BJ)": 3.7, "rev-vdW-DF2": 3.27, "RPBE": 2.75, "ωB97M-V": 3.72}], "agreement": {"margin": 0.03, "all methods but RPBE": {"on_each_member's_sign": {"agree": 3, "disagree": 0}, "on_each_pair's_order": {"agree": 3, "disagree": 0}}, "all methods": {"on_each_member's_sign": {"agree": 3, "disagree": 0}, "on_each_pair's_order": {"agree": 3, "disagree": 0}}, "HSE06-D3(BJ) against r²SCAN+rVV10": {"on_each_member's_sign": {"agree": 3, "disagree": 0}, "on_each_pair's_order": {"agree": 3, "disagree": 0}, "mean_difference": 0.287, "mean_absolute_difference_as_percent_of_the_mean_size": 7.6, "mean_absolute_difference_in_changes_between_members_as_percent_of_their_mean_size": 10.5}, "rev-vdW-DF2 against r²SCAN+rVV10": {"on_each_member's_sign": {"agree": 3, "disagree": 0}, "on_each_pair's_order": {"agree": 3, "disagree": 0}, "mean_difference": -0.163, "mean_absolute_difference_as_percent_of_the_mean_size": 4.3, "mean_absolute_difference_in_changes_between_members_as_percent_of_their_mean_size": 9.0}, "RPBE against r²SCAN+rVV10": {"on_each_member's_sign": {"agree": 3, "disagree": 0}, "on_each_pair's_order": {"agree": 3, "disagree": 0}, "mean_difference": -0.777, "mean_absolute_difference_as_percent_of_the_mean_size": 20.5, "mean_absolute_difference_in_changes_between_members_as_percent_of_their_mean_size": 1.5}}}]}